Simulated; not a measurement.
{"formula": "C4H6FO6Tb", "space_group": "C2/m", "property": "dielectric response", "method": {"name": "r²SCAN perturbation theory for the field, and r²SCAN+rVV10 finite displacements for the vibrations, at 0 K", "program": "our DFT code", "known_error": "In our tests against measurements, in r²SCAN, electronic permittivities of main-group and closed-shell compounds were typically 4% too high (65 crystals); in oxides with 4f in the core, three electronic ones were within 7%, but no tested crystal was molecular or hydrogen-bonded."}, "notes": ["Harmonic stretches of bonds to H lie several per cent above the real ones.", "The indices and the reflectance, at normal incidence, hold well below the gap and above the vibrations, and the polarisability is by Clausius and Mossotti's relation. A single permittivity is a mean over directions, and the single index and the reflectance follow from the mean electronic permittivity. The principal indices are listed lowest first, and the birefringence is their spread.", "Tensors have x along a and y in the plane of a and b, and a Born tensor is that of the atom at its site's listed position, with a row for each direction of the field. An element's sites are numbered in the structure's order.", "The listed frequencies are harmonic, at Γ and transverse, with each degenerate set given once, and a negative one is imaginary. Stability away from Γ wasn't calculated.", "The remaining notes are on the crystal's structure and ground state.", "Tb is calculated as trivalent, with its 4f electrons held in the core, so their moment and levels are left out. Its PAW file is pslibrary's, regenerated with an added f projector that was set by agreement with VASP.", "Tb's filled 4f level can really lie above the anions' bands, and narrow the gap greatly.", "The gap in r²SCAN+rVV10 is usually too narrow, unless a real 4f level lies inside it."], "caution": "Some of these results are doubtful; see the notes after them.", "values": {"static_permittivity": null, "electronic_permittivity": 2.59, "ionic_permittivity": null, "refractive_index": 1.61, "principal_refractive_indices": [1.503, 1.642, 1.678], "birefringence": 0.175, "reflectance_below_the_gap": 0.055, "electronic_polarisability_Å3_per_formula_unit": 14.1, "static_permittivity_tensor": null, "electronic_permittivity_tensor": [[2.64, 0, -0.15], [0, 2.82, 0], [-0.15, 0, 2.32]], "born_charges_e": [{"site": "Tb", "mean": 3.93, "tensor": [[4.08, 0, -0.02], [0, 4.15, 0], [-0.21, 0, 3.58]]}, {"site": "H1", "mean": 0.1, "tensor": [[0.12, -0.04, 0.02], [0.09, 0.04, 0.04], [0.03, 0.04, 0.14]]}, {"site": "H2", "mean": 0.03, "tensor": [[0.12, 0.01, 0.07], [-0.05, -0.01, 0.04], [-0.01, -0.02, -0.02]]}, {"site": "H3", "mean": 0.61, "tensor": [[0.59, -0.26, -0.12], [-0.28, 0.72, 0.21], [-0.18, 0.29, 0.52]]}, {"site": "C1", "mean": 0.41, "tensor": [[0.08, 0.42, 0.18], [0.72, 0.92, -0.09], [0.13, -0.08, 0.22]]}, {"site": "C2", "mean": 1.75, "tensor": [[2.04, 0.87, -0.75], [0.88, 2.5, 0.08], [-0.53, 0.19, 0.73]]}, {"site": "O1", "mean": -1.24, "tensor": [[-1.01, 0, 0.03], [0, -1.23, 0], [0.17, 0, -1.47]]}, {"site": "O2", "mean": -1.1, "tensor": [[-1.02, 0, -0.03], [0, -1.83, 0], [0.03, 0, -0.46]]}, {"site": "O3", "mean": -1.64, "tensor": [[-1.54, -1.04, 0.21], [-0.66, -2.58, -0.22], [0.26, -0.08, -0.78]]}, {"site": "O4", "mean": -1.45, "tensor": [[-2.0, -0.65, 0.43], [-0.93, -1.54, 0.08], [0.28, -0.1, -0.8]]}, {"site": "F", "mean": -1.23, "tensor": [[-0.87, 0, -0.06], [0, -1.17, 0], [0.06, 0, -1.66]]}], "infrared_active_frequencies_cm-1": [-110, 90, 108, 117, 138, 158, 163, 177, 194, 219, 222, 239, 245, 277, 296, 313, 336, 348, 385, 419, 480, 564, 569, 581, 722, 729, 753, 794, 945, 966, 1003, 1004, 1056, 1124, 1238, 1256, 1315, 1361, 1434, 1435, 1458, 1485, 1538, 1604, 1658, 3040, 3044, 3094, 3094, 3514, 3520], "permittivity_that_each_adds": null, "other_optical_frequencies_cm-1": [-70, 47, 60, 92, 106, 125, 137, 152, 161, 167, 177, 198, 201, 217, 228, 265, 277, 282, 327, 341, 375, 387, 403, 482, 558, 568, 587, 695, 731, 734, 865, 946, 972, 1003, 1005, 1058, 1119, 1242, 1261, 1316, 1368, 1426, 1454, 1460, 1486, 1547, 1617, 1658, 3039, 3045, 3094, 3095, 3509, 3511], "highest_polar_longitudinal_frequency_cm-1": 3538}, "structure": {"cell": {"a": 9.07, "b": 9.742, "c": 8.84, "beta": 119.51}, "sites": [["Tb", "4i", 0.1002, 0, 0.2368], ["H", "8j", 0.0497, 0.391, 0.2437], ["H", "8j", 0.1225, 0.3362, 0.958], ["H", "8j", 0.1693, 0.0778, 0.5856], ["C", "8j", 0.0874, 0.3755, 0.8287], ["C", "8j", 0.132, 0.2713, 0.7308], ["O", "4i", 0.2062, 0, 0.5423], ["O", "4i", 0.3255, 0, 0.16], ["O", "8j", 0.0793, 0.15, 0.7208], ["O", "8j", 0.2188, 0.3091, 0.6634], ["F", "4g", 0, 0.1319, 0]], "relaxed_in": "r²SCAN+rVV10", "starting_structure": "a measured one from the Crystallography Open Database"}, "ground_state": {"method": "r²SCAN+rVV10", "program": "our DFT code", "energy_above_hull_meV_per_atom": 132, "magnetic_order_without_4f_moments": "none"}, "notes_on_the_results": {"notes": ["Light that passes straight through the layers has indices of 1.622 and 1.678, which differ by 0.056.", "The static permittivity is too unsure to count as a result. A vibration at Γ is imaginary, at 110i cm⁻¹, so in r²SCAN+rVV10 the crystal would distort, unless zero-point motion or heat holds it. The ions' response holds only at a minimum. Moving the atoms along the vibration at 110i cm⁻¹ would lower the space group to C2. From the electrons and the real vibrations alone, the static permittivity would be 5.27 along b, and from 4.39 to 5.61 in the plane of a and c, with a mean of 5.09. That leaves out a polar vibration that came out imaginary or at zero, so a real crystal's value may be far higher for a field along that vibration's dipole.", "The lowest optical vibration's kinetic energy is 45% H, 38% O and 12% C, and the highest one's 96% H.", "By site, the lowest vibration's kinetic energy is 42% H3 and 24% O3.", "The structure's symmetry forbids piezoelectricity.", "The remaining notes are on the crystal's structure and ground state.", "Its volume ends 6% smaller than in the measured structure from which it began. The calculation leaves out thermal and zero-point expansion."]}, "run_times": {"this_property": ["Our DFT code, r²SCAN+rVV10 finite-difference Γ-point phonons with their ground state (36 atoms, 32 k-points): 42 min on 16 vCPUs (AMD EPYC).", "Our DFT code, r²SCAN DFPT permittivity and Born charges with their ground state (36 atoms, 32 k-points): 2.3 min on 16 vCPUs (AMD EPYC).", "Together these used 12 vCPU-hours."]}}